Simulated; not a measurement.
{"formula": "La2Ag3Zn4Al", "space_group": "P-4m2", "property": "orbital make-up of the electronic states", "method": {"name": "r²SCAN, with Löwdin's projections of the states", "program": "our DFT code", "known_error": "In our tests on 61 crystals, our DFT code and VASP agreed within 0.05 eV on a centre and 1 point on a share nine times in ten, but another choice of orbitals often changes a share by 10 to 60% of itself, and typically moves a centre by 0.1 eV, or by 0.3 for an early metal's d and 0.7 for a metal's p."}, "notes": ["Our DFT code projects the states on free atoms' orbitals, made orthogonal by Löwdin's method, and our own script averages over energy, so counts and shares are approximate.", "A shell's centre is the mean energy of the middle 80% of its filled states, over all its element's atoms, and its marks are the means around their 10% and 90% points. Its count includes its share of the bonds, so a formally empty shell has one too.", "In our tests against measurement (in arXiv:1505.05245 and arXiv:2007.11150), r²SCAN put the d states of Zn and Cd 1.6 to 3.2 eV too high.", "Energies are from the Fermi level, and states are counted down to −12 eV, or −17 for La 5d, Zn 3d and Al 3p. A shell may have gaps between its marks, so its centre is a mean and needn't be a level. Weight in a distant band can pull a mark far out, and the centre too.", "Densities of states are of both spins, and are converged to about 5%, except beside narrow peaks and in dips. Those at the Fermi level are averaged over about 0.1 eV, so beside a steep edge they take in its tail.", "The d shell of La is wide enough to take in part of the neighbours' states, so its weight in the filled states and at the Fermi level can be too high.", "The f shell of La is empty in the free atom, so its count is mixed in from other states, and its weight in the filled states and at the Fermi level depends much on the projection."], "caution": "Some of these results are doubtful; see the notes after them.", "values": {"filled_shells": {"La 5d": {"electrons_per_atom": 2.4, "centre_eV": -2.0, "lower_mark_eV": -6.0, "upper_mark_eV": -0.2}, "La 4f": {"electrons_per_atom": 0.2, "centre_eV": -1.48, "lower_mark_eV": -5.4, "upper_mark_eV": -0.1}, "Ag 4d": {"electrons_per_atom": 9.8, "centre_eV": -5.24, "lower_mark_eV": -6.4, "upper_mark_eV": -4.5}, "Zn 3d": {"electrons_per_atom": 10.0, "centre_eV": -7.41, "lower_mark_eV": -7.6, "upper_mark_eV": -6.8}, "Al 3p": {"electrons_per_atom": 2.9, "centre_eV": -2.42, "lower_mark_eV": -6.3, "upper_mark_eV": -0.4}}, "states_at_the_fermi_level_per_eV_per_atom": 0.67, "mean_states_per_eV_per_atom_in_ranges_from_the_fermi_level": {"−1.5 to 0 eV": 0.48, "−0.3 to 0 eV": 0.63, "0 to 0.3 eV": 0.71, "0 to 1.5 eV": 0.5}, "shares_at_the_fermi_level_percent": {"La 5d": 42, "Al 3p": 9, "La 4f": 4, "Ag 4d": 3, "Zn 3d": 1, "the rest": 41}, "states_at_the_fermi_level_per_eV_per_atom_of_its_element": {"La 5d": 1.43, "La 4f": 0.13, "Ag 4d": 0.061, "Zn 3d": 0.01, "Al 3p": 0.64}}, "structure": {"cell": {"a": 4.336, "c": 11.051}, "sites": [["La", "2g", 0, 0.5, 0.2475], ["Ag", "1a", 0, 0, 0], ["Ag", "2g", 0, 0.5, 0.6338], ["Zn", "1c", 0.5, 0.5, 0.5], ["Zn", "1d", 0, 0, 0.5], ["Zn", "2g", 0, 0.5, 0.8684], ["Al", "1b", 0.5, 0.5, 0]], "relaxed_in": "r²SCAN", "starting_structure": "a calculated one from the Alexandria database"}, "ground_state": {"method": "r²SCAN", "program": "our DFT code", "energy_above_hull_meV_per_atom": 61, "magnetic_order": "none"}, "notes_on_the_results": {"notes": ["Within 1.5 eV of the Fermi level the density of states, per eV and atom and averaged over about 0.1 eV, is highest (0.72) at +0.25 eV. It stays above half of that from −1.63 to +1.03 eV, which reaches beyond those 1.5 eV. Within 1.5 eV of the Fermi level it is lowest (0.29) at +1.15 eV.", "The rest of the states lies in shells that aren't named, such as most elements' outer s, or in no orbital, as between the atoms. At the Fermi level it is so large that the named shells are a poor description. Most metals' empty p shells aren't projected on, so their neighbours' counts and shares take in part of that weight."]}, "run_times": {"this_property": ["Our DFT code, r²SCAN single point with density of states (10 atoms, 256 k-points, 1,350-point k-mesh for the density of states): 30 s on 16 vCPUs (AMD EPYC)."]}}